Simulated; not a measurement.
{"formula": "LaIrSiH", "space_group": "P4/nmm", "property": "electric field gradients and quadrupole couplings", "method": {"name": "r²SCAN", "program": "dft", "known_error": "These runs use's own PAW data, which differ from the ground state's."}, "notes": ["The gradients are for atoms at rest. Vzz is the tensor's principal value of largest size. A coupling is the size of eQVzz/h, for the isotope's tabulated quadrupole moment Q (Stone, IAEA, INDC(NDS)-0833, 2021).", "Spin–orbit coupling is left out, which can move the gradients at and beside Ir. In our tests it moved some heavy elements' by next to nothing, and Bi's in Bi₂Se₃ by over half.", "Our tests had no ²H."], "caution": "Some of these results are doubtful; see the notes after them.", "structure": {"origin_choice": 2, "cell": {"a": 4.099, "c": 8.049}, "sites": [["La", "2c", 0.25, 0.25, 0.332], ["Ir", "2a", 0.75, 0.25, 0], ["Si", "2c", 0.25, 0.25, 0.8451], ["H", "2b", 0.75, 0.25, 0.5]], "relaxed_in": "r²SCAN", "starting_structure": "a calculated one, made by putting other elements into a structure from the Materials Project or the Crystallography Open Database and relaxing it with the learned potential PET-OMat"}, "values": {"sites": {"La": {"Vzz_1e21_V_per_m2": -2.43, "asymmetry": 0.0, "isotope": "139La", "quadrupole_coupling_size_MHz": 12.1, "highest_NQR_line_MHz": 2.6}, "Ir": {"Vzz_1e21_V_per_m2": 2.24, "asymmetry": 0.0, "Vzz_axis": "along c", "isotope": "191Ir", "quadrupole_coupling_size_MHz": 44.3, "highest_NQR_line_MHz": 22.1}, "Si": {"Vzz_1e21_V_per_m2": null}, "H": {"Vzz_1e21_V_per_m2": -0.05, "asymmetry": 0.0, "isotope": "2H", "quadrupole_coupling_size_MHz": 0.0036, "highest_NQR_line_MHz": 0.0027}}}, "ground_state": {"method": "r²SCAN", "program": "dft", "energy_above_hull_meV_per_atom": 0, "magnetic_order": "none"}, "notes_on_the_results": {"notes": ["In 10²¹ V/m², Vzz comes out as +0.1 (asymmetry 0.00) at Si. That isn't given as a value, since it changes much with the k-points.", "At Ir, a coarser mesh of k-points changes the gradient by 7%.", "By Löwdin's projections in the DFT code, Ir's d orbitals hold 8.07 electrons, and dxy + dx²−y² − (dxz + dyz)/2 − dz² is −0.17, with z along the axis of Vzz. These counts move charge from anions to cations, so they compare only between sites with like neighbours, and to about 0.03 electron. A positive imbalance makes Vzz more positive, but uneven p orbitals, which aren't counted, often outweigh it.", "The gradient at Ir is less sure than the known error says.", "At La and H, a coarser mesh of k-points may change the gradient by up to a quarter, or by 0.04 × 10²¹ V/m² where it is small."]}, "run_times": {"this_property": ["r²SCAN single point with electric field gradients (8 atoms, 2,744 k-points): 30 s on 4 vCPUs (Intel Xeon).", "r²SCAN single point with electric field gradients on a coarser k-mesh as a check (8 atoms, 1,352 k-points): 30 s on 4 vCPUs (Intel Xeon).", "r²SCAN single point (8 atoms, 648 k-points): 20 s on 4 vCPUs (Intel Xeon).", "Together these used 5.3 vCPU-minutes."]}}